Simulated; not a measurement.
{"material": "amorphous SiO₂/largely crystalline HfO₂ with an oxide layer of 75% Tm and 25% C", "family": "dipole layers between amorphous silica and largely crystalline hafnia", "design": {"dopant": "Tm", "codopant": "C", "share": 25}, "added_cations_1e14_per_cm2": {"C": 1.81, "Tm": 5.44}, "method": "Learned potentials made this structure. NEP89 quenched the two films, and PET-MAD relaxed them, and then, with every mass set to 25 u, melted the middle of the stack at 5000 K, held it at 3200 K for 4.5 ps, cooled it to 1400 K in 9 ps and then to 100 K, and relaxed it. r²SCAN in our DFT code at 500 eV (PAW, Γ point, dipole correction) then relaxed it for up to 12 steps, towards 0.12 eV/Å. Atoms tagged 0 stayed where the potentials put them, and those tagged 2 moved as one body. The undoped stacks' and crystalline oxides' values were calculated beforehand in our DFT code, with the same PAW files. A threshold shift is the vacuum step of a blank, which is the same stack with a layer of HfO₂, less this stack's. The learned potential is poor for open 4f shells, so it melted Lu in place of Tm, and only the DFT relaxation tells the two apart. There Tm is trivalent, with its 4f electrons held in the core, so their levels are left out of the gap. In trials with C alone, no chain of bonds joined the silica to the hafnia in 12 of 16 cells. The shift of such a cell is that of two separate faces with the oxide between them, and not of a bonded gate stack. About half of the carbon was free CO₂.", "check_against_measurements": "This method missed its check: for six elements, differences between mean shifts were 0.32 V off, where 0.25 was allowed and predicting no change gives 0.44. That supports a large change's direction, and not its size. The other quantities are unchecked. No measured shift was compared for C. No measured shift was compared for Tm.", "limits": "There is no silicon channel, gate metal or fixed charge, and the layer was put at the interface by hand. The potentials have no explicit long-range electrostatics. PET-MAD's energies favour large dipoles more than r²SCAN's do, so it probably exaggerates differences between layers. The slab's free faces can set its gap. The melt's height is fixed by an assumed volume for each oxide, which the added thickness mostly repeats.", "note": "This is one small glass. Its step scatters from glass to glass by 0.6 to 1.2 V, depending on the layer, so only the mean of many is a prediction. A state's shares are as our DFT code divides it among the atoms, and another division would give other shares.", "caution": "Some of these results are doubtful; see the notes after them.", "zero_of_the_shifts": "The blank only adds HfO₂ to HfO₂, which should shift nothing, yet its vacuum step lies 0.26 ± 0.05 V from that of the stack with no layer, for an unknown cause. So the zero of these shifts is unsure by about that much, and those from the blank were mostly more negative than the measured ones.", "threshold_shift_of_all_cells_V": {"mean": -0.318, "standard_error": 0.092, "cells": 124, "mean_from_the_stack_with_no_layer": -0.047}, "r2SCAN": {"vacuum_step_hafnia_less_silica_eV": -1.665, "slab_gap_eV": 4.251, "highest_filled_state_shares": {"O": 0.95, "Si": 0.02, "Hf": 0.01, "C": 0.0, "Tm": 0.02}, "lowest_empty_state_shares": {"O": 0.39, "Si": 0.0, "Hf": 0.61, "C": 0.0, "Tm": 0.01}, "threshold_shift_V": -0.262, "largest_force_left_eV_per_angstrom": 0.15, "dopants": {"C": {"effective_coordination_number": 2.49, "oxygen_bond_angstrom": 1.22, "share_of_its_oxygens_on_Si": 0.2, "share_of_its_oxygens_on_Hf": 0.0}, "Tm": {"effective_coordination_number": 5.11, "oxygen_bond_angstrom": 2.215, "share_of_its_oxygens_on_Si": 0.42, "share_of_its_oxygens_on_Hf": 0.58}}, "Si_O_Si_bridges": 41, "oxygens_on_one_Si": 14, "O_O_bonds": 0}, "structure_from_the_learned_potentials": {"cell_angstrom": [10.5, 10.5, 29.0], "elements": "O O O O Si O O Si Si Si O O Si O O O O Si Si O O O O O Si Si O Si O O O O O Si Si Si O Si Si Si Si O O O O O O Si O O O O O O O O O O Si Si Si O O Si O O Si O O O Si O O O O O Hf O O Hf O O O O Hf O O O O O O O Hf O Hf O Hf O O Hf O O Hf Hf Hf Hf O Hf Hf O O Hf O O Hf O O O O O O Hf Hf O Hf O O O O O Hf Hf Hf O O Hf O Hf O O Hf O O O C O Tm O O O O O O Tm O O O O C Tm O Tm Tm O Tm", "tags": "101101000001100010010001011001010111111110001101100101011110111010010001211112222122122111112211122211121112211212122121211121121212222212211222111111111111111111111", "positions_angstrom": [[2.41, 6.702, 10.083], [8.428, 9.501, 7.203], [1.283, 2.596, 9.363], [0.442, 7.295, 19.97], [6.46, 1.243, 5.727], [6.28, 9.385, 11.751], [7.334, 5.438, 5.444], [0.918, 10.482, 6.241], [5.293, 10.36, 7.972], [8.407, 6.592, 5.902], [3.147, 2.494, 5.81], [0.498, 6.081, 12.867], [7.698, 8.781, 11.158], [2.041, 4.934, 5.78], [6.105, 4.55, 7.694], [6.341, 0.931, 7.319], [5.242, 0.134, 9.554], [0.314, 2.493, 8.054], [7.405, 8.448, 7.899], [1.773, 9.784, 10.043], [0.814, 1.424, 6.963], [8.409, 8.034, 5.072], [5.873, 8.886, 7.51], [4.666, 5.301, 9.796], [0.693, 5.272, 6.648], [5.079, 1.887, 13.306], [5.128, 1.604, 11.72], [3.574, 0.929, 5.855], [9.287, 2.164, 8.447], [5.28, 2.736, 9.424], [3.861, 0.274, 7.331], [4.5, 3.306, 13.835], [2.281, 0.068, 5.343], [0.526, 9.399, 9.037], [4.912, 8.656, 12.19], [0.026, 4.957, 11.77], [3.539, 5.532, 12.175], [0.961, 6.534, 9.422], [9.035, 1.255, 9.809], [1.497, 3.929, 16.297], [2.168, 10.241, 11.536], [7.872, 6.982, 7.394], [10.147, 10.115, 5.292], [5.003, 0.852, 5.057], [8.798, 9.828, 11.702], [0.11, 7.909, 9.487], [0.218, 3.897, 7.312], [5.836, 1.478, 10.269], [2.178, 1.388, 11.52], [9.927, 5.966, 5.877], [1.153, 6.205, 7.875], [4.667, 7.571, 11.026], [7.592, 0.254, 5.066], [0.183, 7.985, 16.733], [3.555, 4.084, 7.82], [7.471, 1.366, 10.215], [1.179, 9.942, 12.804], [6.391, 4.124, 11.619], [1.022, 2.356, 10.94], [6.264, 4.364, 6.062], [3.797, 6.237, 10.782], [9.812, 10.404, 9.342], [0.123, 5.39, 10.214], [4.898, 4.13, 8.734], [9.978, 1.84, 11.052], [6.743, 2.852, 5.612], [3.355, 4.049, 6.195], [1.125, 3.692, 11.926], [0.94, 9.397, 7.445], [4.732, 4.597, 5.506], [8.635, 9.6, 5.594], [7.557, 8.593, 9.523], [4.568, 9.485, 22.128], [8.339, 2.631, 18.063], [8.382, 6.037, 17.857], [3.65, 0.651, 17.054], [8.983, 6.501, 13.364], [7.336, 0.738, 23.888], [2.039, 9.483, 21.922], [0.796, 2.485, 23.51], [7.336, 7.741, 23.899], [9.052, 4.682, 12.305], [7.336, 4.234, 23.894], [4.893, 4.239, 23.936], [8.655, 7.542, 16.409], [4.893, 7.733, 23.939], [4.572, 2.487, 22.123], [5.92, 9.944, 19.011], [8.697, 0.725, 20.295], [8.562, 4.278, 20.311], [2.107, 2.968, 15.108], [6.709, 1.566, 13.6], [6.041, 2.486, 23.516], [9.815, 9.484, 22.131], [4.026, 9.902, 18.483], [5.207, 3.418, 17.555], [9.428, 2.517, 19.553], [4.894, 0.737, 23.939], [7.288, 5.994, 21.938], [6.04, 9.485, 23.52], [8.837, 9.47, 17.882], [10.475, 3.788, 16.664], [0.164, 10.186, 17.336], [0.791, 5.986, 23.512], [4.966, 7.627, 15.654], [1.521, 8.877, 20.084], [8.659, 1.329, 14.588], [3.453, 7.735, 22.407], [6.036, 5.986, 23.52], [6.768, 8.068, 16.265], [5.759, 5.826, 19.209], [8.7, 7.737, 22.421], [7.247, 2.93, 15.257], [7.286, 9.487, 21.934], [7.602, 5.933, 19.719], [4.57, 5.987, 22.12], [10.149, 4.239, 23.941], [3.997, 8.224, 17.362], [2.09, 7.738, 23.886], [1.797, 5.447, 15.633], [9.816, 5.989, 22.126], [1.496, 5.57, 19.96], [7.712, 9.63, 19.604], [3.128, 0.47, 20.062], [3.456, 4.236, 22.404], [3.244, 4.335, 20.125], [8.648, 5.876, 15.249], [2.043, 2.488, 21.922], [9.137, 8.292, 14.44], [2.09, 4.232, 23.879], [4.317, 4.991, 18.18], [3.458, 0.736, 22.405], [8.704, 4.237, 22.419], [10.15, 0.737, 23.939], [9.819, 2.489, 22.127], [0.795, 9.483, 23.512], [2.381, 6.049, 18.259], [8.707, 0.736, 22.416], [2.09, 0.733, 23.876], [0.594, 3.818, 19.712], [2.039, 7.28, 16.694], [2.04, 5.992, 21.926], [10.147, 7.734, 23.943], [7.292, 2.491, 21.933], [7.565, 1.958, 14.52], [2.569, 3.497, 17.499], [2.525, 10.163, 14.538], [3.574, 9.671, 12.142], [3.153, 7.919, 20.259], [1.802, 9.304, 18.146], [8.032, 7.357, 11.861], [5.056, 8.103, 13.69], [2.851, 8.21, 15.136], [2.597, 4.542, 13.641], [4.45, 5.84, 16.275], [8.204, 7.789, 20.242], [0.454, 1.224, 18.69], [0.629, 0.057, 15.488], [6.536, 4.827, 12.511], [9.638, 10.147, 13.562], [4.282, 0.865, 14.292], [4.109, 2.451, 16.057], [2.258, 2.399, 19.451], [6.677, 5.543, 13.423], [8.452, 4.139, 16.63]]}, "structure_after_r2SCAN": {"cell_angstrom": [10.5, 10.5, 29.0], "elements": "O O O O Si O O Si Si Si O O Si O O O O Si Si O O O O O Si Si O Si O O O O O Si Si Si O Si Si Si Si O O O O O O Si O O O O O O O O O O Si Si Si O O Si O O Si O O O Si O O O O O Hf O O Hf O O O O Hf O O O O O O O Hf O Hf O Hf O O Hf O O Hf Hf Hf Hf O Hf Hf O O Hf O O Hf O O O O O O Hf Hf O Hf O O O O O Hf Hf Hf O O Hf O Hf O O Hf O O O C O Tm O O O O O O Tm O O O O C Tm O Tm Tm O Tm", "tags": "101101000001100010010001011001010111111110001101100101011110111010010001211112222122122111112211122211121112211212122121211121121212222212211222111111111111111111111", "positions_angstrom": [[2.376, 6.617, 10.143], [8.428, 9.501, 7.203], [1.282, 2.568, 9.365], [0.378, 6.808, 19.751], [6.46, 1.243, 5.727], [6.275, 9.353, 11.732], [7.334, 5.438, 5.444], [0.918, 10.482, 6.241], [5.293, 10.36, 7.972], [8.407, 6.592, 5.902], [3.147, 2.494, 5.81], [0.351, 6.173, 12.679], [7.66, 8.662, 11.149], [2.041, 4.934, 5.78], [6.105, 4.55, 7.694], [6.341, 0.931, 7.319], [5.247, 0.096, 9.543], [0.314, 2.493, 8.054], [7.405, 8.448, 7.899], [1.774, 9.79, 10.009], [0.814, 1.424, 6.963], [8.409, 8.034, 5.072], [5.873, 8.886, 7.51], [4.648, 5.251, 9.834], [0.693, 5.272, 6.648], [5.158, 1.681, 13.176], [5.089, 1.559, 11.598], [3.574, 0.929, 5.855], [9.287, 2.164, 8.447], [5.314, 2.719, 9.364], [3.861, 0.274, 7.331], [4.603, 3.087, 13.758], [2.281, 0.068, 5.343], [0.518, 9.379, 9.032], [4.902, 8.634, 12.153], [-0.014, 4.923, 11.695], [3.578, 5.483, 12.229], [0.946, 6.497, 9.425], [9.042, 1.237, 9.783], [1.471, 3.368, 16.049], [2.152, 10.205, 11.515], [7.872, 6.982, 7.394], [10.147, 10.115, 5.292], [5.003, 0.852, 5.057], [8.835, 9.587, 11.736], [0.123, 7.887, 9.499], [0.218, 3.897, 7.312], [5.858, 1.453, 10.191], [2.14, 1.355, 11.548], [9.927, 5.966, 5.877], [1.153, 6.205, 7.875], [4.655, 7.523, 11.02], [7.592, 0.254, 5.066], [0.108, 7.476, 16.582], [3.555, 4.084, 7.82], [7.483, 1.312, 10.198], [1.205, 9.806, 12.772], [6.317, 4.098, 11.666], [1.003, 2.322, 10.938], [6.264, 4.364, 6.062], [3.783, 6.189, 10.818], [9.794, 10.372, 9.34], [0.086, 5.312, 10.127], [4.898, 4.13, 8.734], [9.968, 1.8, 11.046], [6.743, 2.852, 5.612], [3.355, 4.049, 6.195], [1.123, 3.684, 11.892], [0.94, 9.397, 7.445], [4.732, 4.597, 5.506], [8.635, 9.6, 5.594], [7.553, 8.563, 9.514], [4.485, 8.901, 21.886], [8.302, 2.138, 17.812], [8.363, 5.457, 17.666], [3.618, 0.11, 16.646], [8.898, 6.381, 13.251], [7.254, 0.155, 23.646], [1.956, 8.899, 21.68], [0.714, 1.902, 23.268], [7.253, 7.157, 23.657], [9.03, 4.551, 12.227], [7.253, 3.65, 23.652], [4.81, 3.655, 23.694], [8.563, 7.071, 16.317], [4.81, 7.149, 23.697], [4.489, 1.904, 21.881], [5.85, 9.445, 18.744], [8.596, 0.159, 20.057], [8.452, 3.698, 20.089], [2.198, 2.492, 14.867], [6.817, 1.39, 13.34], [5.959, 1.902, 23.275], [9.732, 8.901, 21.889], [3.986, 9.41, 18.137], [5.099, 2.908, 17.611], [9.334, 1.964, 19.327], [4.812, 0.154, 23.697], [7.205, 5.41, 21.697], [5.957, 8.901, 23.278], [8.744, 8.929, 17.684], [10.453, 3.123, 16.364], [0.113, 9.631, 17.158], [0.708, 5.402, 23.271], [4.882, 7.071, 15.429], [1.542, 8.341, 19.817], [8.629, 1.166, 14.58], [3.371, 7.152, 22.166], [5.953, 5.403, 23.278], [6.639, 7.439, 16.161], [5.671, 5.431, 18.969], [8.618, 7.153, 22.179], [6.915, 2.408, 15.302], [7.203, 8.903, 21.693], [7.509, 5.371, 19.495], [4.488, 5.404, 21.878], [10.066, 3.656, 23.699], [3.991, 7.662, 17.144], [2.007, 7.155, 23.644], [1.65, 4.929, 15.441], [9.734, 5.405, 21.885], [1.379, 5.052, 19.73], [7.612, 9.068, 19.391], [3.05, -0.12, 19.76], [3.374, 3.653, 22.163], [3.143, 3.821, 19.897], [8.652, 5.485, 15.056], [1.96, 1.904, 21.68], [8.992, 8.07, 14.449], [2.007, 3.649, 23.637], [4.21, 4.534, 18.035], [3.376, 0.152, 22.163], [8.622, 3.654, 22.178], [10.067, 0.153, 23.697], [9.736, 1.906, 21.885], [0.712, 8.899, 23.27], [2.27, 5.543, 18.044], [8.624, 0.153, 22.175], [2.007, 0.15, 23.634], [0.503, 3.279, 19.476], [1.942, 6.76, 16.463], [1.958, 5.408, 21.684], [10.065, 7.15, 23.701], [7.209, 1.908, 21.691], [7.47, 1.649, 14.437], [2.506, 2.98, 17.284], [2.702, 9.798, 14.482], [3.573, 9.638, 12.077], [3.096, 7.29, 20.04], [1.814, 8.762, 17.869], [7.816, 7.185, 11.8], [4.966, 8.13, 13.68], [2.752, 7.728, 14.955], [2.74, 4.222, 13.58], [4.285, 5.243, 15.996], [8.12, 7.214, 20.001], [0.399, 0.635, 18.542], [0.659, -0.38, 15.386], [6.333, 4.787, 12.582], [9.69, 9.924, 13.591], [4.442, 0.617, 14.147], [4.218, 2.072, 15.907], [2.179, 1.873, 19.226], [6.409, 5.489, 13.522], [8.47, 3.645, 16.357]]}, "notes_on_the_results": {"known_limit": "Where our DFT code holds a lanthanide's 4f shell in the core, it uses pslibrary's PAW files with an added f projector. That projector was set by agreement with VASP, so a repeat in VASP isn't wholly independent. "}, "run_times": ["melt and quench of 2 cells with the learned potential PET-MAD, 64 runs (165 atoms): 2,733 to 6,020 s each on 4 vCPUs (AMD EPYC).", "r²SCAN relaxation in our DFT code, 126 runs (165 atoms): 150 to 1,183 s each on 16 vCPUs (AMD EPYC, Intel Xeon).", "HSE06 single point in our DFT code, 4 runs (165 atoms): 540 to 1,807 s each on 16 vCPUs (AMD EPYC, Intel Xeon)."]}